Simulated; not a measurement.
{"step": "H in the O vacancy + H on a nearby anion → the vacancy + H₂, in a cell of charge +2", "site": "a vacancy of O", "place": "6.4 Å into the amorphous InGaZnO₄ from interface 1, amorphous InGaZnO₄ under amorphous Al₂O₃", "stack": "amorphous Al₂O₃ on amorphous InGaZnO₄", "series": ["the reactions of one O vacancy (at O75, a vacancy of O) in a stack of amorphous Al₂O₃ on amorphous InGaZnO₄, by the reagent", "the step H in the O vacancy + H on a nearby anion → the vacancy + H₂, in a cell of charge +2, at the O vacancy of amorphous InGaZnO₄ in a stack of amorphous Al₂O₃ on amorphous InGaZnO₄, by its depth at interface 1, amorphous InGaZnO₄ under amorphous Al₂O₃", "H in the O vacancy + H on a nearby anion → the vacancy + H₂, in a cell of charge +2, at the vacancy that O75 leaves in a stack of amorphous Al₂O₃ on amorphous InGa₃Zn₂O₈, and in stacks made from the same glass, by the channel's share of In among In and Ga"], "model": "The clean cell has 270 atoms and is 11.0 × 11.0 Å in the plane. It repeats 14 Å of amorphous InGaZnO₄ and 11 Å of amorphous Al₂O₃, with no vacuum. The periodic stack has 14 Å of amorphous InGaZnO₄ and 11 Å of amorphous Al₂O₃, with two abrupt interfaces and no hydrogen. Both glasses were melted and quenched together, with walls to keep their cations from mixing, on the learned potential NEP89, and then annealed on the learned potential PET-MAD, while a restraint kept the layers from polarising along the normal. This one was chosen from 8 that r²SCAN relaxed, by their energies, gaps, built-in fields and odd coordinations. r²SCAN aged it by keeping whichever of 630 local disturbances lowered it, and relaxed its atoms and its period at a fixed area. The disorder of so small a cell leaves a built-in field of about 0.4 V/nm in the amorphous InGaZnO₄, in r²SCAN. It is one model of many possible local structures.", "method": "Plane-wave PAW DFT in our DFT code, with waves that fade out about a cutoff of 510 eV and end at 561, the one k-point (¼, ¼, ¼) and 0.01 eV of Gaussian smearing. A model of springs sketched routes for this step, with its possible partners and the sides from which they meet. A learned potential followed those, and proposed 4 routes. The meta-GGA r²SCAN took a single point at each one's top, and relaxed the ends of the lowest 2, with all atoms free in a fixed lattice. It ran a climbing-image nudged elastic band of five inner images on 1 of them. The screened hybrid HSE06 then relaxed that route's ends and band again. The values in the double range-separated hybrid HISS are single points on HSE06's structures. A charge's periodic images are removed by this study's own solution of Komsa and Pasquarello's model for layered dielectrics. A band edge is the bulk's in the same functional, lined up by the potential in its layer. Every functional's start, top and end were solved with a search for lower electronic states. This is one step at one site of one model, and another mechanism can be lower. The energies have no vibrations, tunnelling or temperature.", "known_errors": "Against 10 measured activation energies of H₂'s reaction with dangling bonds and of the H's loss, with zero-point terms, HSE06 was 0.35 eV off on average (16% of their size). That missed our marks, but beat predicting no change between like cases. The others' mean misses were: HISS 0.36 eV (17%), r²SCAN 0.39 eV (18%). At the Si and Ge of a channel, its barriers counted from H₂ in the gas were on average 0.33 eV too low (21%), and its energies to free an H atom 0.48 eV too high (18%). Some of the measured barriers count from H₂ dissolved in the oxide, which could move that first error by 0.1 eV (6%) either way. Those are all in Si, SiGe, SiC or SiO₂, and no other material's, passivant's or step's energy was checked. In 162 cases drawn at random, a wider search from another seed found a top over 0.1 eV lower in r²SCAN for 11, by up to 1.05 eV (65% of its barrier). In 124 cases, VASP's r²SCAN barrier on the same structures differed by 0.01 eV on average (0.9%).", "notes": ["In HSE06 an atom over 5 Å away moves by over 0.4 Å between the ends, so the energies may include a change in the stack itself.", "The two paths differ in whether Ga17–O238, In31–O206 and In40–O103 change, so some of the functionals' spread may come from that."], "conventions": "The reaction energy is the end's less the start's. Each is this route's own local minimum, with the reactants or the products side by side, and their lowest form can lie well under it. Atoms keep their numbers in the clean stack, but for added ones and the site's own H, which follow those, and z runs across the layers. Each near atom is given in one periodic image, so a bond may cross the cell's edge. An IAO charge is an atom's charge in our DFT code's intrinsic atomic orbitals. This thin cell's gap is wider than the bulk's, so it can hold a carrier on atoms that it would leave in a thick layer.", "bonds_in_HSE06": {"broken": ["Ga17–O238", "In22–O131", "In31–O206", "In36–H271", "In40–O103", "Zn56–H271", "O224–H272"], "formed": ["Ga4–O247", "In30–O242", "In36–O243", "Zn56–O224", "H271–H272"]}, "barrier_eV": {"HSE06": 0.55, "HISS": 0.63, "r²SCAN": 0.42}, "reverse_barrier_eV": {"HSE06": 0.44, "HISS": 0.46, "r²SCAN": 0.48}, "reaction_energy_eV": {"HSE06": 0.12, "HISS": 0.16, "r²SCAN": -0.06}, "agreement_of_the_functionals": {"spread_of_the_barrier": "0.21 eV, or 38% of HSE06's barrier", "all_give_the_reaction_energy_one_sign": false}, "paths": {"HSE06": {"distance_along_it_angstrom": [0.0, 0.86, 1.72, 2.42, 3.38, 4.3, 5.34], "uncorrected_energy_eV": [0.0, 0.05, 0.13, 0.58, 0.39, 0.29, 0.18], "lengths_angstrom": {"Ga4–O247": [2.7, 2.33, 2.12, 2.13, 2.14, 2.13, 2.12], "Ga17–O238": [2.03, 2.11, 2.25, 2.29, 2.36, 2.38, 2.34], "In22–O131": [2.38, 2.84, 3.19, 3.22, 3.26, 3.26, 3.23], "In30–O242": [3.08, 3.09, 3.05, 3.01, 2.87, 2.59, 2.39], "In31–O206": [2.44, 2.48, 2.62, 2.77, 2.86, 2.85, 2.79], "In33–H271": [2.96, 3.2, 3.55, 3.87, 4.5, 5.01, 5.4], "In36–O243": [3.2, 3.06, 2.77, 2.64, 2.51, 2.47, 2.46], "In36–H271": [1.94, 1.95, 2.01, 2.29, 2.48, 2.81, 3.12], "In40–O103": [2.45, 2.47, 2.51, 2.5, 2.52, 2.63, 2.81], "Zn50–H271": [2.79, 2.85, 3.0, 3.09, 3.55, 3.91, 4.19], "Zn56–O224": [3.2, 3.18, 3.11, 3.11, 3.12, 2.72, 2.18], "Zn56–H271": [1.81, 1.79, 1.77, 1.96, 2.47, 2.69, 2.84], "O224–H272": [0.98, 0.98, 0.99, 1.39, 1.92, 2.27, 2.71], "H271–H272": [1.5, 1.46, 1.38, 0.87, 0.76, 0.75, 0.75]}}, "r²SCAN": {"distance_along_it_angstrom": [0.0, 1.06, 2.01, 2.74, 3.52, 4.25, 4.98], "uncorrected_energy_eV": [0.0, 0.05, 0.47, 0.33, 0.22, 0.12, 0.04], "lengths_angstrom": {"Ga4–O247": [2.54, 2.18, 2.13, 2.13, 2.12, 2.11, 2.11], "In22–O131": [2.41, 3.02, 3.19, 3.22, 3.23, 3.22, 3.18], "In30–O242": [3.04, 2.98, 2.85, 2.78, 2.59, 2.47, 2.37], "In33–H271": [3.04, 3.37, 3.88, 4.38, 4.87, 5.14, 5.42], "In36–O243": [3.13, 2.83, 2.56, 2.48, 2.43, 2.44, 2.44], "In36–H271": [1.94, 1.97, 2.24, 2.4, 2.66, 2.93, 3.14], "Zn50–H271": [2.79, 2.87, 3.05, 3.43, 3.76, 3.97, 4.2], "Zn56–O224": [3.18, 3.15, 3.14, 3.19, 2.92, 2.43, 2.15], "Zn56–H271": [1.79, 1.77, 2.02, 2.42, 2.71, 2.67, 2.83], "O224–H272": [0.99, 0.99, 1.4, 1.83, 2.11, 2.4, 2.74], "H271–H272": [1.45, 1.39, 0.87, 0.76, 0.75, 0.75, 0.75]}}}, "hydrogen's_vibrations_in_r²SCAN": {"moving_atoms_with_all_others_held": ["H271", "H272"], "harmonic_modes_per_cm": {"start": [527, 797, 977, 1144, 1322, 3193], "top": ["303i", 516, 802, 1154, 1270, 2528], "end": [305, 466, 575, 649, 744, 4158]}, "zero_point_energy_to_add_eV": {"barrier": {"H": -0.105, "D": -0.074}, "reverse_barrier": {"H": -0.039, "D": -0.027}, "reaction_energy": {"H": -0.066, "D": -0.047}}}, "rates": {"about": "Estimates as (kT/h) exp(−barrier/kT), with any zero-point term above, and with no entropy or tunnelling. They are for atoms that already lie as at that end, so the supply of a reactant isn't in them. A barrier under 0.15 eV has none, nor has a path with no top between its ends, or an end that is held or that lies over a dip. The isotope ratio is from the harmonic partition functions of the modes above. An error of 0.1 eV is a factor of 18 at 125 °C, and of 6 at 400 °C.", "forward at 125 °C": {"log10_per_second": {"HSE06": 7.3, "HISS": 6.3, "r²SCAN": 8.9}, "spread_in_decades": 2.6, "rate_over_that_with_D_for_every_moving_H": 2.6}, "forward at 400 °C": {"log10_per_second": {"HSE06": 9.8, "HISS": 9.2, "r²SCAN": 10.8}, "spread_in_decades": 1.6, "rate_over_that_with_D_for_every_moving_H": 1.9}, "reverse at 125 °C": {"log10_per_second": {"HSE06": 7.8, "HISS": 7.6, "r²SCAN": 7.3}, "spread_in_decades": 0.5, "rate_over_that_with_D_for_every_moving_H": 2.1}, "reverse at 400 °C": {"log10_per_second": {"HSE06": 10.1, "HISS": 10.0, "r²SCAN": 9.8}, "spread_in_decades": 0.3, "rate_over_that_with_D_for_every_moving_H": 1.9}}, "electrons_in_HSE06": {"gap of amorphous InGaZnO₄, eV": 2.62, "start": {"iao_charges": {"H271": -0.37, "H272": 0.33, "Zn56": 1.49, "Zn50": 1.51, "In33": 1.1, "In36": 1.09, "O224": -0.8}}, "top": {"iao_charges": {"H271": -0.2, "H272": 0.15, "Zn56": 1.51, "Zn50": 1.51, "In33": 1.11, "In36": 1.17, "O224": -0.9}}, "end": {"iao_charges": {"H271": 0.06, "H272": -0.04, "Zn56": 1.5, "Zn50": 1.51, "In33": 1.1, "In36": 1.17, "O224": -1.03}}}, "ends_in_HSE06": {"start": [{"atom": "H271", "bonds_angstrom": {"Zn56": 1.807, "In36": 1.941}, "bond_angles_degrees": [105.9]}, {"atom": "H272", "bonds_angstrom": {"O224": 0.976}}, {"atom": "Zn56", "bonds_angstrom": {"H271": 1.807, "O237": 1.946, "O206": 1.95, "O241": 2.012}, "bond_angles_degrees": [82.8, 98.4, 104.3, 108.4, 118.2, 134.1]}, {"atom": "Zn50", "bonds_angstrom": {"O195": 1.902, "O258": 1.941, "O243": 1.973, "O224": 2.154}, "bond_angles_degrees": [84.5, 109.8, 110.2, 111.9, 115.4, 122.6]}, {"atom": "In33", "bonds_angstrom": {"O247": 2.064, "O243": 2.1, "O237": 2.129, "O67": 2.213, "O242": 2.345}}, {"atom": "In36", "bonds_angstrom": {"H271": 1.941, "O245": 2.125, "O206": 2.171, "O242": 2.174, "O261": 2.192, "O70": 2.277}}, {"atom": "O224", "bonds_angstrom": {"H272": 0.976, "Ga6": 1.962, "Zn50": 2.154, "In38": 2.302}, "bond_angles_degrees": [93.7, 102.9, 109.0, 111.7, 112.5, 123.3]}], "end": [{"atom": "H271", "bonds_angstrom": {"H272": 0.754}}, {"atom": "H272", "bonds_angstrom": {"H271": 0.754}}, {"atom": "Zn56", "bonds_angstrom": {"O206": 1.946, "O241": 1.952, "O237": 1.998, "O224": 2.184}, "bond_angles_degrees": [81.3, 98.9, 107.6, 111.8, 126.7, 130.0]}, {"atom": "Zn50", "bonds_angstrom": {"O195": 1.934, "O258": 1.964, "O224": 1.99, "O243": 2.081}, "bond_angles_degrees": [93.3, 104.6, 106.0, 107.2, 120.6, 120.7]}, {"atom": "In33", "bonds_angstrom": {"O247": 2.067, "O237": 2.087, "O243": 2.114, "O67": 2.263, "O242": 2.497}}, {"atom": "In36", "bonds_angstrom": {"O245": 2.061, "O206": 2.064, "O261": 2.17, "O242": 2.233, "O70": 2.346, "O243": 2.462}}, {"atom": "O224", "bonds_angstrom": {"Ga6": 1.922, "Zn50": 1.99, "Zn56": 2.184, "In38": 2.254}, "bond_angles_degrees": [95.2, 103.3, 104.4, 104.7, 118.4, 132.2]}]}, "near_atoms_in_HSE06_angstrom": {"start": {"H272": [-0.29, 0.4, -0.16], "H271": [0.61, -0.66, -0.71], "O224": [-1.09, 0.96, -0.25], "Zn56": [2.05, 0.34, -0.28], "Ga6": [-2.33, 0.16, 1.04], "Zn50": [-1.5, 0.29, -2.26], "O241": [1.43, 1.93, 0.78], "O243": [-0.36, -1.02, -3.2], "Zn59": [0.71, 1.19, 2.6], "O85": [-2.29, -1.68, 0.91], "In36": [1.26, -2.49, -0.86], "O266": [-1.4, 0.89, 2.52], "O206": [2.81, -1.39, 0.2], "In38": [-0.54, 3.13, 0.27], "O112": [1.31, -0.56, 2.96], "O237": [2.44, 1.06, -2.04], "O258": [-3.02, -0.61, -1.45], "O245": [-0.75, -3.17, -0.82], "Ga13": [-2.45, -2.37, -0.91], "In33": [1.58, -0.26, -3.48], "O70": [1.27, -3.57, 1.15], "Zn43": [-0.71, -3.81, 1.11], "O103": [-3.69, 1.41, 1.34], "In31": [2.36, -2.31, 2.42], "O132": [-2.6, 3.23, -0.4], "O195": [-1.92, 1.78, -3.36], "Ga2": [3.09, 2.83, 0.79], "O242": [2.47, -2.27, -2.65], "Ga17": [-1.08, -2.61, -3.9], "O67": [0.96, 1.65, -4.39], "O90": [4.54, 1.75, 0.94], "O261": [1.61, -4.6, -1.3], "In30": [4.61, -2.16, -0.45], "In23": [-4.16, -1.12, -3.13], "O131": [0.26, -2.84, -5.46], "In40": [5.36, 0.21, 2.22], "O127": [4.89, -0.21, -3.47], "O247": [2.59, -0.52, -5.26], "O238": [-2.27, -2.23, -5.51], "Ga4": [5.28, -0.22, -5.41], "In22": [0.43, -5.21, -5.34]}, "top, those over 0.1 Å from the start": {"H272": [0.0, 0.0, 0.0], "H271": [0.54, -0.67, 0.15], "O224": [-0.96, 0.98, -0.22], "Zn56": [2.11, 0.45, -0.2], "Ga6": [-2.23, 0.22, 0.96], "Zn50": [-1.33, 0.34, -2.09], "O241": [1.49, 1.99, 0.84], "O243": [-0.05, -1.09, -2.73], "In36": [1.28, -2.53, -0.96], "O206": [2.77, -1.34, -0.06], "In33": [1.76, -0.34, -3.5], "Ga2": [3.14, 2.89, 0.88], "O242": [2.58, -2.38, -2.71], "Ga17": [-0.86, -2.5, -3.78], "O67": [0.97, 1.52, -4.49], "In23": [-4.09, -1.03, -3.1], "O131": [0.25, -2.19, -5.31], "O127": [4.89, -0.25, -3.35], "O247": [2.86, -0.54, -5.26], "Ga4": [4.98, -0.3, -5.36], "In22": [0.44, -5.4, -5.38]}, "end, those over 0.1 Å from the start": {"H272": [-0.21, -1.48, 1.04], "H271": [0.17, -1.14, 1.6], "O224": [-0.64, 0.87, -0.24], "Zn56": [1.52, 0.53, -0.26], "Ga6": [-2.04, 0.22, 0.9], "Zn50": [-1.2, 0.34, -2.07], "O241": [1.48, 2.09, 0.9], "O243": [0.1, -1.17, -2.66], "Zn59": [0.75, 1.25, 2.68], "O85": [-2.43, -1.61, 0.9], "In36": [1.22, -2.57, -0.97], "O206": [2.43, -1.18, -0.03], "O237": [2.34, 1.09, -1.99], "O258": [-2.84, -0.53, -1.44], "In33": [1.86, -0.31, -3.47], "Zn43": [-0.63, -3.95, 1.11], "O103": [-3.46, 1.4, 1.23], "In31": [2.29, -2.37, 2.49], "O195": [-1.81, 1.66, -3.34], "Ga2": [3.17, 2.89, 0.88], "O242": [2.83, -2.41, -2.51], "Ga17": [-0.82, -2.51, -3.76], "O67": [1.0, 1.49, -4.52], "O90": [4.66, 1.88, 1.03], "In30": [4.35, -1.98, -0.71], "In23": [-4.07, -0.99, -3.06], "O131": [0.25, -2.18, -5.3], "In40": [5.18, 0.24, 2.24], "O127": [4.9, -0.23, -3.32], "O247": [2.89, -0.57, -5.24], "Ga4": [4.99, -0.31, -5.35], "In22": [0.47, -5.4, -5.37]}}, "run_times": ["r²SCAN relaxation in our DFT code (270 atoms): 71 s on 16 vCPUs (AMD EPYC).", "r²SCAN single point with a search for lower states in our DFT code, 4 runs (270 to 271 atoms): 135 to 220 s each on 16 vCPUs (AMD EPYC).", "sketches of the reaction's routes from a model of springs: 5 s on 2 vCPUs (AMD EPYC).", "searches for saddles and their ends with a learned potential, and not DFT (271 atoms): 136 s on one shared H100.", "r²SCAN single point in our DFT code, 4 runs (271 atoms): 55 to 78 s each on 16 vCPUs (AMD EPYC).", "r²SCAN relaxation of a reaction's end in our DFT code, 4 runs (271 atoms): 108 to 218 s each on 16 vCPUs (AMD EPYC).", "r²SCAN elastic band in our DFT code (271 atoms): 1,073 s on 16 vCPUs (AMD EPYC).", "HSE06 relaxation in our DFT code (270 atoms): 19 s on one H200.", "HSE06 single point with a search for lower states in our DFT code, 4 runs (270 to 271 atoms): 35 to 45 s each on one H200.", "HSE06 relaxation of a reaction's end in our DFT code, 2 runs (271 atoms): 21 to 23 s each on one H200.", "HSE06 elastic band in our DFT code (271 atoms): 89 s on one H200.", "HISS single point with a search for lower states in our DFT code, 3 runs (271 atoms): 55 to 59 s each on one H200.", "HISS single point with a search for lower states in our DFT code (270 atoms): 63 s on one H100.", "r²SCAN displacements of hydrogen in our DFT code, 3 runs (271 atoms): 404 to 483 s each on 16 vCPUs (AMD EPYC)."]}